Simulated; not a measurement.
{"formula": "Gd2HfO5", "space_group": "Cmcm", "property": "effective masses", "method": {"name": "r²SCAN without spin–orbit coupling or phonons, as the bare bands' conductivity masses, averaged over each edge's carriers at 300 K", "program": "The DFT code and BoltzTraP2 26.3.1", "known_error": "We have no test on magnets, whose masses depend strongly on the functional."}, "notes": ["A carrier's mass is the harmonic mean over directions.", "The distance to the next band is the least at one k-point, among the states within 0.1 eV of the edge.", "The moments are held in their order, which a real crystal may have lost at 300 K. Another order, even of nearly the same energy, can halve or double a heavy mass.", "Coordinates of k are in the reciprocal axes of the conventional cell.", "The remaining notes are on the crystal's structure and ground state.", "The gap in r²SCAN is typically 20 to 30% too narrow, by our tests.", "r²SCAN can choose the wrong magnetic order, or give one to a crystal that really has none."], "caution": "The crystal's structure or ground state is in some doubt; see the notes after the results.", "values": {"electron_mass_mₑ": 0.61, "electron_masses_by_direction_mₑ": {"along c": 0.54, "along b": 0.63, "along a": 0.67}, "electron_density_of_states_mass_mₑ": 0.59, "effective_density_of_conduction_states_at_300_K_per_cm3": 1.1e+19, "conduction_bottom_at": "Γ", "distance_to_the_next_conduction_band_of_its_spin_eV": 0.7, "hole_mass_mₑ": 2.4, "hole_masses_by_direction_mₑ": {"along c": 1.4, "along a": 3.5, "along b": 4.5}, "hole_density_of_states_mass_mₑ": 3.7, "effective_density_of_valence_states_at_300_K_per_cm3": 1.8e+20, "valence_top_at": "near k = (0.36, 0, 0)", "distance_to_the_next_valence_band_of_its_spin_eV": 0.21}, "structure": {"cell": {"a": 4.117, "b": 11.399, "c": 10.923}, "sites": [["Gd", "8f", 0, 0.1392, 0.0676], ["Hf", "4c", 0, 0.8252, 0.25], ["O", "4c", 0, 0.2706, 0.25], ["O", "8f", 0, 0.0491, 0.6195], ["O", "8f", 0, 0.2881, 0.5902]], "relaxed_in": "r²SCAN", "starting_structure": "a calculated one from the Materials Project"}, "ground_state": {"method": "r²SCAN", "program": "dft", "energy_above_hull_meV_per_atom": 55, "magnetic_order": "antiferromagnetic"}, "notes_on_the_results": {"notes": ["The remaining notes are on the crystal's structure and ground state.", "Another structure of this formula, one from the Materials Project in space group Pnma, lies 6 meV per atom below the crystal."]}, "run_times": {"this_property": ["r²SCAN single point with band energies, 6 runs (16 atoms, 180 k-points, spin-polarised): from 45 s (bands at 50 k-points) to 3.8 min (bands at 262 k-points) on 16 vCPUs, summing to 13 min.", "BoltzTraP2, band interpolation and Boltzmann transport (16 atoms, 12 bands, 525 irreducible k-points): 6 s on 4 vCPUs (Intel Xeon).", "Together these used 3.4 vCPU-hours."]}}